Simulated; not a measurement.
{"formula": "Ba2GeO4", "space_group": "P2_1/c", "property": "point defect", "of": {"defect": "Ba vacancy", "site": ["Ba", "4e", 0.3192, 0.658, 0.5793]}, "method": {"name": "r²SCAN supercell at one k-point, searched from several starting structures in PBEsol, corrected for its size, and set against HSE06's band edges", "program": "VASP 6.6.1, with our DFT code for the band edges and the permittivity, and pydefect 0.10.1 for the correction", "known_error": "This sort of defect wasn't checked systematically, but donors' levels deeper than 0.1 eV were 0.4 eV from measured ones on average, and anion vacancies' 0.6 eV, and localised holes were up to 0.8 eV too deep; formation energies were 0.5 eV off for Schottky and Frenkel pairs, nearly all in halides, and a like calculation of neutral oxygen vacancies was 0.8 eV off."}, "notes": ["The remaining notes are on the crystal's structure and ground state.", "The gap in r²SCAN is typically 20 to 30% too narrow, by our tests."], "caution": "Some of these results are doubtful; see the notes after them.", "values": {"host_band_gap_eV": 5.83, "stable_charges": [2, 0, -1, -2], "transition_levels": [{"charges": "+2/0", "above_valence_band_eV": 0.4, "below_conduction_band_eV": 5.42}, {"charges": "0/-1", "above_valence_band_eV": null, "below_conduction_band_eV": null}, {"charges": "-1/-2", "above_valence_band_eV": 1.62, "below_conduction_band_eV": 4.21, "kind": "hole localised at the defect"}], "formation_energy_with_fermi_level_at_valence_band_top_eV": {"+2": null, "+1": 3.35, "0": 3.52, "-1": 4.22, "-2": 5.84}, "formation_energy_with_fermi_level_in_mid_gap_eV": 0.01, "growth_for_these_energies": {"favours_the_defect": "most", "chemical_potentials_from_elements_at_0_K_eV": {"Ba": -5.41}, "in_equilibrium_with": ["O₂ gas at 1000 K and 1 bar", "solid BaGeO₃ from OQMD"]}, "opposite_growth": {"chemical_potentials_from_elements_at_0_K_eV": {"Ba": -1.77}, "in_equilibrium_with": ["solid Ba₃GeO₅ from the Materials Project", "solid BaGe₂ from the Materials Project"], "adds_to_formation_energy_eV": 3.65}, "unpaired_electrons": {"+2": 0, "0": 0, "-1": 1, "-2": 0}, "capture_of_a_carrier": {"charge_before": -1, "captures": "electron", "zero_phonon_line_eV": 4.21, "relaxation_energy_eV": 1.31, "mean_phonon_energy_meV": 49, "huang_rhys_factor": 26.9, "classical_barrier_to_nonradiative_capture_eV": 1.6, "emission_peak_if_radiative_eV": 2.9, "emission_width_at_300_K_eV": 0.69}}, "structure": {"cell": {"a": 6.01, "b": 7.61, "c": 11.832, "beta": 118.13}, "sites": [["Ba", "4e", 0.0355, -0.0012, 0.3028], ["Ba", "4e", 0.3192, 0.658, 0.5793], ["Ge", "4e", 0.336, 0.2209, 0.5805], ["O", "4e", 0.1459, 0.1805, 0.1399], ["O", "4e", 0.231, 0.1826, 0.9269], ["O", "4e", 0.299, 0.5074, 0.073], ["O", "4e", 0.3457, 0.7222, 0.3249]], "relaxed_in": "r²SCAN", "starting_structure": "a calculated one from the Alexandria database"}, "ground_state": {"method": "r²SCAN", "program": "our DFT code", "energy_above_hull_meV_per_atom": 0, "magnetic_order": "none"}, "notes_on_the_results": {"notes": ["Charges from +2 to −2 were calculated, in a supercell of 56 atoms whose images lie 9.7 Å apart. There, at one mean-value k-point, away from Γ, VASP relaxed 42 defect structures with PBEsol, and then, with r²SCAN, the best at each charge that the defect held. A relaxation stops, often at its first step in the second functional, once it is predicted to gain under 4 meV more in the first or 8 meV in the second, and that gain is counted. One that runs out of steps may have up to 50 meV left. The size correction (after Kumagai and Oba) uses a static permittivity of 13 to 21 by axis. Of two sites it is on the one that is lowest at a charge of −2, by 0.78 eV in PBEsol. Its other charges were started only there, and on another site its levels may differ.", "Aligned by the mean electrostatic potential, HSE06's valence-band top lies 0.78 eV below r²SCAN's, and its conduction-band bottom 0.21 eV above r²SCAN's, whose gap is 4.83 eV with the supercell's settings. Unless it is said below, a deep level stays put while those edges move, so its depth changes by that edge's shift.", "The level (+2/0) takes more than one electron at once (negative U), and there the charge +1 lies 0.23 eV higher. The level (0/−1) isn't settled, since if the localised hole comes out too deep, it comes out too near the valence band. The crossing (0/−2) doesn't depend on that, and lies 1.16 eV above the valence-band top. At the level (−1/−2) the hole is localised on a single O (one with 3 Ba and 1 Ge neighbours). Its energy is taken from the orbital that it empties, in the distorted cell with that orbital filled, since r²SCAN would spread it out, and moves with the valence-band top from r²SCAN to HSE06.", "At a charge of −2, its 6 nearest O (at first 2.55 to 3.06 Å away) move by 0.1 to 0.4 Å outwards. At a charge of 0, its 6 nearest O (at first 2.55 to 3.06 Å away) move by 0.1 to 0.3 Å outwards, and two O have formed a bond of 1.52 Å. At a charge of +2, one O atom nearby moves 2.5 Å, into the empty site, and then has 2 O at 1.47 to 1.50 Å. At a charge of −1 the defect has the localised hole. 73% of its orbital is on one O, with 14% on another O nearby. The first O's bond to Ge, of 1.75 Å, lengthens by 0.07 Å, and its 3 bonds to Ba, of 2.80 to 3.29 Å, change by between −0.01 and +0.43 Å. The O moves 0.28 Å relative to those neighbours.", "At a charge of −1 the defect can capture an electron from the conduction-band bottom, which frees 4.21 eV. The atoms then move, by 4.8 amu^½ Å in mass-weighted distance, and give 1.31 eV to phonons, so the emission peaks at 2.90 eV. Of that relaxation, 0.40 eV is the correction for the cell's size, mostly for the ions' polarisation beyond it. The motion and its forces are only those within the cell. By the forces that set off that motion, the phonons' mean energy is 49 meV, and so the Huang–Rhys factor is 27. That makes the band 0.60 eV wide at half its height in the cold, and 0.69 eV at 300 K. The two states' parabolas cross 1.6 eV up, which is the classical barrier to capture without light. Any error in HSE06's gap passes into these energies. Stiff modes rule the phonons' mean energy, so the Huang–Rhys factor is a lower bound. The electron is taken from its band's edge, though by this method it first traps itself in this crystal, by 0.62 eV, which would lower the zero-phonon line by as much. In our tests in GaN, this method's emission peaks were 0.15 to 0.9 eV too low.", "At a charge of +2 and 0 at least one starting structure didn't settle, or rearranged the whole cell, and is left out. At a charge of 0 or above, the vacancy's holes can bond the anions around it in many ways. So further starting structures brought those anions together, or moved one towards the empty site. The most promising new structures, if any, were also relaxed in r²SCAN, and count where it finds them clearly lower. A still lower one isn't ruled out.", "Where this defect's charge is +2 or +1, an atom has left its site, or a carrier lies some way off, so the defect has no clear centre. The size correction's point charge is then put at whichever of several places, among the defect's parts, makes the correction largest. One point charge describes so extended a defect only roughly, so those energies and their levels are less sure.", "By this method a hole also traps itself in the perfect crystal, by 0.92 eV, so no more than the rest of its depth binds it to the defect.", "These numbers aren't settled, and are only for information. Counted from the valence-band top, the runs put the level (0/−1) at 0.70 eV.", "O₂ is taken as no richer than at 1000 K and 1 bar, and all else is at 0 K. With the Fermi level less than 2.91 eV below the conduction-band bottom its energy is below zero, so it would form until it had pushed the Fermi level back.", "The level (+2/0) lies inside r²SCAN's own valence band, and would leave the gap if it moved with that edge to HSE06's. By this method, the last hole at a charge of +2 is bound hardly more deeply, if at all, than one that traps itself in the perfect crystal, which gains 0.92 eV with its self-interaction avoided. So it may belong or pass to the host, and that charge may not be stable. Only the nearest neighbours are listed, so longer bonds may be left out. HSE06 often makes so wide a gap too narrow, by a few tenths of an eV or, in the widest, by over 2 eV, so levels may lie further from one edge or both than is given, and one just inside the true gap may be missed. The edges' error also passes into the formation energies of charged states, and of those with a shallow or localised carrier.", "At one or more charges, the potentials at the distant atoms, on which the correction for the supercell's size is aligned, disagree among themselves. So that correction is unusually uncertain there, and the values that it's likeliest to spoil aren't given."]}, "run_times": {"this_property": ["Our DFT code, r²SCAN single point (28 atoms, 24 k-points): 15 s on 4 vCPUs (AMD EPYC).", "Our DFT code, HSE06 single point with band energies (28 atoms, 12 k-points, bands at 1 k-point): 2.2 min on 16 vCPUs (AMD EPYC).", "Our DFT code, r²SCAN single point with band energies (28 atoms, 40 k-points, bands at 4 k-points): 11 s on 16 vCPUs (AMD EPYC).", "Our DFT code, r²SCAN DFPT Γ-point phonons, permittivity and Born charges with their ground state (28 atoms, 24 k-points, further k-points of its own for the field's response): 2.0 min on 16 vCPUs (AMD EPYC).", "pydefect, finite-size charge corrections, 45 runs: 2 to 6 s each on 4 vCPUs, summing to 1.8 min.", "Its runs, timed or not, include those on the perfect crystal, and any on an element, but not those behind its hull of competing phases."]}}